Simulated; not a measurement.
{"formula": "VPd5Zn4", "space_group": "P4/mmm", "property": "Bader charges", "method": {"name": "r²SCAN, with Bader's analysis of the density", "program": "our DFT code", "known_error": "In our tests on over 100 crystals, our DFT code's and VASP's mean charges of an element differed by 0.01 e in the median, and by about 0.3 e at most, in perchlorates, where our DFT code's match a calculation with all the electrons."}, "notes": ["Sites are numbered by element in the order of the structure's list, and are given only where an element's atoms differ by 0.05 e or more.", "A Bader charge is not an oxidation state: in a salt it's usually smaller, and in an alloy it also counts how the atoms share the space.", "Our own script averages the atoms' charges, and gives any maximum of the density on a bond between two like atoms of a non-metal or metalloid to those atoms.", "Electrons between the atoms, as in an electride, count as an atom's unless the density has a maximum there.", "The remaining notes are on the crystal's structure and ground state.", "r²SCAN can give a metal moments that are too large, or that the real one lacks, and can choose the wrong order."], "values": {"mean_charges_e": {"V": 1.04, "Pd": -0.57, "Zn": 0.46}, "charges_of_unlike_sites_e": {"Pd1": -0.47, "Pd2": -0.74, "Pd3": -0.46}, "mean_basin_volumes_Å3": {"V": 11.1, "Pd": 17.0, "Zn": 11.2}}, "structure": {"cell": {"a": 2.853, "c": 17.281}, "sites": [["V", "1a", 0, 0, 0], ["Pd", "1d", 0.5, 0.5, 0.5], ["Pd", "2h", 0.5, 0.5, 0.1068], ["Pd", "2h", 0.5, 0.5, 0.3033], ["Zn", "2g", 0, 0, 0.2052], ["Zn", "2g", 0, 0, 0.4017]], "relaxed_in": "r²SCAN", "starting_structure": "a calculated one from the Alexandria database"}, "ground_state": {"method": "r²SCAN", "program": "our DFT code", "energy_above_hull_meV_per_atom": 8, "magnetic_order": "antiferromagnetic"}, "run_times": {"this_property": ["Our DFT code, r²SCAN single point with Bader charges (20 atoms, 576 k-points, spin-polarised): 2.7 min on 16 vCPUs (AMD EPYC)."]}}